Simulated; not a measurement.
{"formula": "CuFeS2", "space_group": "I-42d", "property": "the electronic and static permittivities, Born charges and optical vibrations at Γ", "method": {"name": "the dielectric response, starting from the crystal as relaxed in HSE06+D3", "program": "our DFT code", "run_in": "HSE06+D3", "as_run": ["Our DFT code calculated the response to a field and the vibrations at Γ by perturbation theory in HSE06+D3, for the relaxed crystal, in its magnetic order. The force constants come from a coarser k-mesh than usual, on which soft polar vibrations come out too soft."], "by_quantity": ["birefringence: HSE06+D3, of the electrons alone, at long wavelengths; in size", "refractive index: HSE06+D3, of the electrons alone, at long wavelengths"], "in_general": "Perturbation theory gives the electronic permittivity and, except in most magnets, the Born charges. Where it can't take the ground state's functional, another stands in. Harmonic vibrations give the ions' part. Against measurements, r²SCAN's electronic permittivity was typically 5% off (HSE06's 2%), at worst 31% high or 66% low, and the top frequency 3%. Across 120 crystals, r²SCAN's static permittivity was typically 4% off below 20, and 21% above. Our DFT code gives the electrons' response and force constants. A repeat uses VASP. Our own scripts take slopes where runs give only forces or Berry phases, impose symmetry and sum rules, find the modes, and apply Gonze and Lee's formulas."}, "notes": ["Our DFT code calculated the response to a field and the vibrations at Γ by perturbation theory in HSE06+D3, for the relaxed crystal, in its magnetic order. The force constants come from a coarser k-mesh than usual, on which soft polar vibrations come out too soft."], "caution": "Some of these results are doubtful; see the notes after them.", "structure": {"cell": {"a": 5.251, "c": 10.344}, "sites": [["Cu", "4a", 0, 0, 0], ["Fe", "4b", 0, 0, 0.5], ["S", "8d", 0.2557, 0.25, 0.125]], "relaxed_in": "HSE06+D3", "starting_structure": "a measured one from the Crystallography Open Database"}, "values": {"electronic_permittivity": 10.19, "static_permittivity": 12.7, "refractive_index": 3.192, "birefringence": 0.01, "lowest_optical_vibration_at_Γ_in_cm⁻¹": 73, "highest_vibration_at_Γ_without_the_longitudinal_shift_in_cm⁻¹": 380, "highest_vibration_at_Γ_with_the_longitudinal_shift_in_cm⁻¹": 415}, "notes_on_the_results": {"notes": ["Electronic permittivity ε∞, with the ions held: 10.21 in the plane of a and b and 10.14 along c, with a mean of 10.19. Well below the gap and above the vibrations, the mean gives a refractive index of 3.192, and the birefringence is 0.010, with the lower index for a field along c.", "Born charges in e, as means over directions: Cu +0.68, Fe +2.95, S −1.82 (principal values −3.03, −1.66 and −0.76).", "Static permittivity, with the ions free and the cell held: 12.6 in the plane of a and b and 12.9 along c, with a mean of 12.7. Of the 2.49 that the ions add to the mean, 0.75 comes from the vibration at 346 cm⁻¹ (kinetic energy 60% S and 39% Fe), 0.61 from that at 380 cm⁻¹ (72% S and 28% Fe) and 0.57 from that at 372 cm⁻¹ (69% S and 31% Fe). The lowest vibration that adds 0.1 or more is at 273 cm⁻¹ (74% S and 21% Cu), and adds 0.25. The polar vibrations' mean frequency, weighted by what each adds and taken over inverse squares, is 340 cm⁻¹. That leaves out those under 273 cm⁻¹, which together add only 0.10.", "Optical vibrations at Γ, without the longitudinal shift, in cm⁻¹: 73* (×2), 93*, 98, 107* (×2), 188* (×2), 205, 273*, 278* (×2), 294, 316, 346* (×2), 362, 363, 372* (×2), 380*. Those marked * are infrared-active. The lowest one's kinetic energy is 71% Cu and 21% S, and the highest one's 72% S and 28% Fe. With the field that a long polar wave brings, the highest frequency in any direction is 415 cm⁻¹."], "on_the_method": {"caveats": ["D3's coefficients change steeply with this crystal's size, which may have given it a false cell, energy, modulus or magnetic order."]}}, "run_times": {"this_calculation": ["Our DFT code, HSE06+D3 DFPT Γ-point phonons with their ground state (8 atoms, 32 k-points, spin-polarised): 14 min on 16 vCPUs (AMD EPYC).", "Our DFT code, HSE06 single point (8 atoms, 75 k-points, spin-polarised): 3.7 min on 16 vCPUs (Intel Xeon).", "Our DFT code, HSE06 DFPT permittivity and Born charges with their ground state, 2 runs (8 atoms, spin-polarised): 11 min (75 k-points) and 39 min (245 k-points) on 32 vCPUs (AMD EPYC).", "Together these used 31 vCPU-hours."]}}